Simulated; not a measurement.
{"what": "Modifying a surface, as before an etch: N replaced by O, on bare HfN(100)", "coverage": "1 exchange in the cell, which is 1.2 per nm², or 1/8 for each (1×1) cell of the unreconstructed face", "series": "The coverage changes, through 1, 2, 4, 6 and 8 in the cell.", "method": "Plane-wave PAW DFT in our DFT code, with a smooth cutoff centred on 570 eV, a shifted 4×4 mesh, a dipole correction, and Gaussian smearing of 0.2 eV, extrapolated to zero. Slabs and gases were relaxed in r²SCAN+rVV10. RPBE and rev-vdW-DF2 are single points on the r²SCAN+rVV10 structures and lattice, and of those only rev-vdW-DF2 has dispersion. The cell keeps the untreated lattice, so a modified layer can be strained. Energies have no zero-point, thermal or spin–orbit terms, and none is a barrier. Each slab's energy had a search for lower electronic states, spin-polarised ones included. Each gas is the lowest of a few shapes, in each functional's own lowest spin, which needn't be the measured ground state.", "starting_surface": "Hf₃₂N₃₂, over 81.5 Å². The slab was cut from the bulk crystal, with 4 atomic layers. The lowest 2 are held at the bulk's places.", "search": "Basin hopping with short anneals, on the learned potentials PET-MAD-XS and PET-MAD-S (1.6), which have no spin, tried 6,720 structures, with the added atoms on the surface, in its bonds and beneath it. The surface's own atoms could move, but none was added or lost beyond the exchange, which fixes only the net composition. A structure didn't count if a molecule had come off, if two like added atoms had bonded, if one lay among the held atoms, or if it stood over 6 Å above the starting top. DFT calculated 2 of them and relaxed 2, with PET-MAD-S choosing the optimiser's steps. DFT ranked them without spin, apart from the few that had a search for lower states. The lowest in this cell needn't be the real surface's form, nor one that it can reach.", "known_errors": "This surface's values haven't been checked against measurements. On elemental metals, r²SCAN+rVV10 overbound 14 measured adatoms by a mean 12% of their bonds (0.41 eV), and RPBE erred by 5%. Against nine measured enthalpies of reactions among main-group gases, the bare electronic energies were off by a mean 2% (0.16 eV) in r²SCAN+rVV10, 8% in RPBE, 5% in rev-vdW-DF2 and 2% in HSE06. Against four of tungsten's fluorides, which also lack spin–orbit coupling, r²SCAN+rVV10 overbound by a mean 7% (0.9 eV). Removal energies haven't been checked against measurements, and aren't etch rates. They can jump by several eV between coverages, with how well the hole heals. Of about 1,600 whose remaining atoms another calculation also reached, a fifth were over 10% lower with the rest in its lowest known form. RPBE's removal energies can be far below the others'. In one test each on Si, TiN and HfO₂, relaxing the slabs in RPBE at its own volume raised them by 1, 5 and 19% (up to 0.65 eV), which closed under a fifth of that difference. A second search, twice as hard and from another seed, ended over 0.05 eV a cell above or below the first in 3 of 78 plain overlayers, and in 33 of 76 rebuilt layers. Those 33 differed by a median 3% of the mean reaction energy (0.04 eV), and four by over 10%. On the same structures and one k-point, VASP differed from our DFT code by a mean 0.7% in both 173 reaction energies (0.01 eV) and 100 removal energies (0.03 eV).", "lowest_structure_in_r²SCAN+rVV10": "The added atoms lie on the surface, and break none of its back bonds.", "reaction_energies_eV (negative is downhill)": [{"reaction": "N(surface) + H₂O(g) + 1/2 H₂(g) → O(surface) + NH₃(g)", "mean_from_the_starting_surface": {"r²SCAN+rVV10": 0.04, "RPBE": 0.11, "rev-vdW-DF2": 0.02}, "methods_on_its_sign": "too near zero to tell"}, {"reaction": "N(surface) + 1/2 O₂(g) → O(surface) + 1/2 N₂(g)", "mean_from_the_starting_surface": {"r²SCAN+rVV10": -1.45, "RPBE": -1.44, "rev-vdW-DF2": -1.56}, "methods_on_its_sign": "they agree"}], "taking_off_an_atom": {"about": "The energy to take one atom of the surface into the gas, alone or with ligands from within 5 Å. PET-MAD-S ranked up to 12 unlike atoms that have enough within that reach, mostly with only their own and the nearest others, and DFT relaxed what the easiest of those left behind. That had no further search, so each value is an upper bound on its reaction's energy in this cell. A lone atom was taken from a modified site. Bonds and moves are net changes, since a like atom can drop into the hole. Only these products were tried.", "from_this_surface": [{"leaves_as": "Hf(g)", "its_unpaired_electrons_in_r²SCAN+rVV10": 2, "energy_eV": {"r²SCAN+rVV10": 7.77, "RPBE": 6.38, "rev-vdW-DF2": 7.77}, "methods_on_the_sign": "they agree", "bonds_cut": {"Hf–N": 5, "Hf–O": 1}, "atoms_tried": 2, "largest_move_of_the_rest_Å": 0.21}, {"leaves_as": "NO(g)", "its_unpaired_electrons_in_r²SCAN+rVV10": 1, "energy_eV": {"r²SCAN+rVV10": 10.24, "RPBE": 8.51, "rev-vdW-DF2": 9.98}, "methods_on_the_sign": "they agree", "bonds_cut": {"Hf–N": 5, "Hf–O": 5}, "its_ligands": "It had none of its 1 ligand, and took 1 from other atoms.", "atoms_tried": 2, "largest_move_of_the_rest_Å": 0.08}], "from_the_starting_surface": [{"leaves_as": "Hf(g)", "its_unpaired_electrons_in_r²SCAN+rVV10": 2, "energy_eV": {"r²SCAN+rVV10": 8.68, "RPBE": 7.59, "rev-vdW-DF2": 8.72}, "methods_on_the_sign": "they agree", "bonds_cut": {"Hf–N": 5}, "atoms_tried": 1, "largest_move_of_the_rest_Å": 0.16}]}, "the_modified_layer": {"about": "All in r²SCAN+rVV10, as means over each group. For the surface's own atoms, two numbers are the values before and after the modification. Bonds are judged by distance. A back bond joins two of the starting surface's atoms, other than H and terminal groups, and counts as broken once it's 25% longer or another atom has gone into it. ICOHP (more negative for a stronger covalent bond, and not a bond energy) and the bond order ICOBI come from our DFT code's own, still provisional projection, and compare only between bonds of the same elements. Bader's charges are left out where their basins are in doubt. Löwdin's depend on the projection, and show only trends.", "added_atoms": [{"atoms": "1 O, bonded to 5 Hf", "height_over_those_Å": 0.47, "Bader_charge_e": -1.53, "Löwdin_charge_e": -0.74, "O–Hf": {"length_Å": 2.345, "range_Å": [2.26, 2.37], "ICOHP_eV": -2.76, "ICOBI": 0.33}}], "lowest_and_highest_added_atom_over_the_starting_top_Å": [-0.12, -0.12], "mean_distance_to_the_nearest_like_added_atom_Å": {"O": 9.03}, "the_surface's_atoms": [{"atoms": "5 Hf, bonded to 1 O of the added atoms", "rise_Å": 0.0, "Bader_charge_e": [2.02, 2.01], "change_of_Löwdin_charge_e": 0.0, "back_bonds_an_atom": {"before": 5.2, "kept": 4.2, "lost_in_the_exchange": 1.0}, "kept_back_bonds": {"to": "N", "length_Å": [2.238, 2.208], "ICOHP_eV": [-3.97, -4.27], "ICOBI": [0.554, 0.6]}}], "broken_back_bonds_in_the_cell": 0}, "levels_eV": {"work_function_before_and_after": {"r²SCAN+rVV10": [2.45, 2.59], "RPBE": [2.22, 2.31], "rev-vdW-DF2": [2.84, 2.92]}, "its_change": {"r²SCAN+rVV10": 0.14, "RPBE": 0.09, "rev-vdW-DF2": 0.08}}, "other_structures": {"others_that_r²SCAN+rVV10_relaxed_to_within_0.01_to_0.2_eV_a_cell": 0, "some_with_other_sites_or_bonds (which needn't be the next lowest)": [{"r²SCAN+rVV10_energy_above_this_one_eV_a_cell": 0.91, "added_atoms": "1 O bonded to 6 Hf, with at least one of those over 0.6 Å above it. Broken bonds of the surface's own: 0."}]}, "structure": {"about": "Relaxed in r²SCAN+rVV10, in Cartesian Å, and without its 32 deepest atoms.", "cell": [[9.03, 0.0, 0.0], [0.0, 9.03, 0.0], [0.0, 0.0, 26.0]], "added": ["O 6.77 4.51 8.72"], "others": ["N 2.26 4.51 8.89", "N 6.77 9.03 8.89", "N 2.26 9.03 8.85", "N 9.01 6.75 8.85", "N 4.53 6.75 8.85", "N 9.01 2.28 8.84", "N 4.53 2.28 8.84", "Hf 0.11 4.51 8.70", "Hf 6.77 2.15 8.70", "Hf 4.41 4.51 8.70", "Hf 6.77 6.88 8.70", "Hf 2.26 6.79 8.68", "Hf 0.02 9.03 8.68", "Hf 4.50 9.03 8.68", "Hf 2.26 2.24 8.68", "N 6.77 2.27 6.56", "N 9.01 4.51 6.56", "N 4.53 4.51 6.56", "N 6.77 6.76 6.56", "Hf 6.77 0.00 6.54", "Hf 2.26 4.51 6.54", "N 2.26 6.78 6.53", "N 0.01 9.03 6.53", "N 2.26 2.25 6.53", "N 4.51 9.03 6.53", "Hf 9.03 6.77 6.52", "Hf 9.03 2.26 6.52", "Hf 4.52 6.77 6.52", "Hf 4.52 2.26 6.52", "Hf 2.26 9.03 6.50", "Hf 6.77 4.51 6.46"]}, "run_times": ["r²SCAN+rVV10 relaxation of the starting surface in our DFT code, with other functionals' single points (64 atoms): 7,246 s on 16 vCPUs (Intel Xeon).", "r²SCAN+rVV10 relaxations of a gas in our DFT code, with other functionals' single points, 7 runs (1 to 4 atoms): 29 to 1,340 s each on 8 vCPUs (AMD EPYC, Intel Xeon).", "relaxations with the treatment undone, on the learned potential PET-MAD-S (1.6): 67 s on 32 vCPUs (AMD EPYC 9755).", "r²SCAN+rVV10 relaxations of the surfaces that products leave behind, in our DFT code, with other functionals' single points, 2 runs (62 to 63 atoms): 1,274 to 4,891 s each on 32 vCPUs (AMD EPYC, Intel Xeon 6975P-C).", "basin hopping on the learned potentials PET-MAD-XS and PET-MAD-S (1.6), 2 runs (64 atoms): 464 to 717 s each on 16 vCPUs (AMD EPYC).", "r²SCAN+rVV10 relaxations of a coverage's candidates in our DFT code, with other functionals' single points (64 atoms): 1,785 s on 32 vCPUs (AMD EPYC)."]}